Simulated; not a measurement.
{"formula": "Mg4GaSn3", "space_group": "Pmm2", "property": "relaxed structure and formation energy", "method": {"name": "r²SCAN", "program": "dft", "known_error": "On alloys and other crystals with few anions or none in our tests, it missed measured formation enthalpies by 0.05 eV per atom and volumes by 1.5% on average. Its competing phases and elements may have used any of our builds. Put on one zero, their energies agreed within 0.13 meV per atom in nine of ten, but about one magnetic run in fifty ended in another state."}, "notes": ["The values with spin–orbit coupling rest on a further run, with no atom moved. All the others leave it out.", "The hull is built from a list of measured and predicted phases of these elements, in the same method. Most of those were relaxed by a learned potential and then loosely by DFT, which in a few left the potential's cell as it was.", "The states at the Fermi level are averaged over about 0.1 eV.", "A label such as Mg1 counts that element's sites, in the structure's order.", "The formation energy is relative to hcp Mg, α-Ga and grey Sn.", "Our list of phases has no other structure of this formula, so none was compared.", "r²SCAN puts grey tin, the reference for Sn, about 0.1 eV per atom too far below white tin, the metal (against the real difference in Mehl et al., arXiv:2010.07168). So a metal's formation energy can be about 0.1 eV too high for each Sn atom, as our fit to measured intermetallics also finds, with a wide scatter. That changes its energy above the hull only where elemental Sn is a competing phase."], "caution": "Some of these results are doubtful; see the notes after them.", "values": {"formation_energy_eV_per_atom": -0.07, "energy_above_hull_meV_per_atom": 130, "cohesive_energy_eV_per_atom": 2.5, "band_gap_eV": 0.0, "states_at_fermi_level_per_eV_per_atom": 0.35, "unenhanced_sommerfeld_coefficient_mJ_per_K2_per_mol_of_atoms": 0.82, "density_g_per_cm3": 4.56, "volume_Å3_per_atom": 23.82, "magnetic_order": "none", "formation_energy_with_spin_orbit_eV_per_atom": -0.07, "band_gap_with_spin_orbit_eV": 0.0, "states_at_fermi_level_with_spin_orbit_per_eV_per_atom": 0.35, "dimensions_of_bonding": 3, "is_polar": true, "nearest_neighbours_Å": {"Mg–Ga": 2.74, "Ga–Sn": 2.82, "Mg–Sn": 2.87}, "neighbours": {"Mg1": "1 Ga at 2.74 Å, 6 Sn (4 at 3.09 and 2 at 3.30 Å) and 2 Mg at 3.45 Å", "Mg2": "5 Sn (1 at 2.94 and 4 at 3.06 Å), 2 Ga at 3.00 Å and 2 Mg at 3.17 Å", "Mg3": "7 Sn (1 at 2.92, 4 at 3.07 and 2 at 3.16 Å) and 2 Mg at 3.45 Å", "Mg4": "3 Sn (1 at 2.87 and 2 at 3.05 Å), 4 Ga at 3.07 Å and 2 Mg at 3.17 Å", "Ga": "7 Mg (1 at 2.74, 2 at 3.00 and 4 at 3.07 Å) and 2 Sn at 2.82 Å", "Sn1": "7 Mg (1 at 2.94, 4 at 3.07 and 2 at 3.30 Å) and 2 Sn at 2.96 Å", "Sn2": "2 Ga at 2.82 Å and 7 Mg (1 at 2.92, 2 at 3.05 and 4 at 3.06 Å)", "Sn3": "7 Mg (1 at 2.87, 4 at 3.09 and 2 at 3.16 Å) and 2 Sn at 2.96 Å"}, "lowest_mixture_of_other_formulas": [{"formula": "Mg2Sn", "space_group": "Fm-3m", "share_of_atoms": 0.675, "formation_energy_eV_per_atom": -0.26, "structure_is_from": "the Materials Project"}, {"formula": "Mg2Ga5", "space_group": "I4/mmm", "share_of_atoms": 0.175, "formation_energy_eV_per_atom": -0.137, "structure_is_from": "the Materials Project"}, {"formula": "Sn", "share_of_atoms": 0.15}], "energy_above_that_mixture_meV_per_atom": 130}, "structure": {"cell": {"a": 4.275, "b": 4.37, "c": 10.201}, "sites": [["Mg", "1a", 0, 0, 0], ["Mg", "1b", 0, 0.5, 0.4695], ["Mg", "1c", 0.5, 0, 0.735], ["Mg", "1d", 0.5, 0.5, 0.2397], ["Ga", "1a", 0, 0, 0.2682], ["Sn", "1b", 0, 0.5, 0.7578], ["Sn", "1c", 0.5, 0, 0.4489], ["Sn", "1d", 0.5, 0.5, 0.9582]], "relaxed_in": "r²SCAN", "before_relaxation": {"source": "a guess, made by putting other elements into a known structure and scaling its cell", "space_group": "Pmm2", "cell": {"a": 4.005, "b": 4.329, "c": 10.406}, "sites": [["Mg", "1a", 0, 0, 0], ["Mg", "1b", 0, 0.5, 0.4868], ["Mg", "1c", 0.5, 0, 0.7185], ["Mg", "1d", 0.5, 0.5, 0.2249], ["Ga", "1a", 0, 0, 0.2774], ["Sn", "1b", 0, 0.5, 0.7741], ["Sn", "1c", 0.5, 0, 0.4308], ["Sn", "1d", 0.5, 0.5, 0.9401]]}}, "notes_on_the_results": {"notes": ["DFT reaches this structure both by itself and after a learned potential has taken the relaxation's first steps. No distortion of lower symmetry was looked for, except any that an order of spins or orbitals brings, so the crystal may be unstable against one.", "In a separate calculation of its elastic constants at 0 K, a strain lowered the structure's energy, so it came out mechanically unstable. These values are for it undistorted.", "No moments survive from a start with parallel spins."]}, "run_times": {"relaxation_and_ground_state": ["The learned potential PET-MAD, first guess at the structure, which DFT may not use (8 atoms): 18 s on 4 vCPUs (AMD EPYC).", "r²SCAN single point, 5 runs (8 atoms): from 11 s (168 k-points, light settings) to 31 s (486 k-points) on 4 vCPUs (AMD EPYC), summing to 1.7 min.", "r²SCAN relaxation (8 atoms, 196 k-points, 6 steps): 8 s on 16 vCPUs (AMD EPYC).", "r²SCAN relaxation, 2 runs (8 atoms, 80 k-points): 13 s (2 steps) and 19 s (6 steps) on 4 vCPUs (AMD EPYC).", "r²SCAN single point with band energies (8 atoms, 252 k-points, bands at 225 k-points): 13 s on 16 vCPUs (AMD EPYC).", "r²SCAN single point with density of states (8 atoms, 147 k-points, 1,176-point k-mesh for the density of states): 10 s on 16 vCPUs (AMD EPYC).", "r²SCAN+SOC single point with density of states (8 atoms, 147 k-points, 1,176-point k-mesh for the density of states): 38 s on 16 vCPUs (AMD EPYC).", "Together these used 28 vCPU-minutes."]}}